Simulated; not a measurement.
{"series": "Pt in elemental metals, on the host's site", "what_changes": "the host", "about": "These values are gathered from the members' own records, and the series may have further members that aren't given here. A pair of members is compared in the methods that have both. The methods disagree on it if two put it in opposite orders, each by more than any stated margin, and it's otherwise too close to tell if one is within that margin. Signs are counted likewise. A percentage is null where the mean size is within the margin. Agreement between methods doesn't show that they're right.", "quantities": [{"quantity": "the solution energy from the guest's element, with the replaced atom going to its own pure element, in eV", "methods_and_checks": [{"for": ["V", "fcc Co", "Pd"], "about": "The other methods are single points. These solution energies haven't been checked against measurements."}, {"for": ["Zr", "Hf", "β-W", "Re", "Os"], "about": "Calculated in the DFT code at 0 K, at r²SCAN's structures, which began from a learned potential's search. The other methods are single points. These solution energies haven't been checked against measurements."}], "members": [{"member": "V"}, {"member": "fcc Co"}, {"member": "Zr", "r²SCAN": -1.24, "PBEsol": -1.26, "RPBE": -1.19, "optB86b-vdW": -1.3}, {"member": "Pd"}, {"member": "Hf", "r²SCAN": -1.19, "PBEsol": -1.18, "RPBE": -1.12, "optB86b-vdW": -1.22}, {"member": "β-W", "r²SCAN": -0.28, "PBEsol": -0.38, "RPBE": -0.25, "optB86b-vdW": -0.32}, {"member": "Re", "r²SCAN": -0.76, "PBEsol": -0.72, "RPBE": -0.63, "optB86b-vdW": -0.64}, {"member": "Os", "r²SCAN": 0.51, "PBEsol": 0.44, "RPBE": 0.49, "optB86b-vdW": 0.47}]}, {"quantity": "the migration barrier of the guest and a vacancy as a pair, along the easiest direction, in eV", "methods_and_checks": [{"for": ["V", "fcc Co", "Pd"], "about": "The other methods are single points. In metals, solutes' activation energies by vacancies were on average 6% off the measured ones, and their differences 74%. That misses our mark for the differences."}, {"for": ["Zr", "Hf", "β-W", "Re", "Os"], "about": "Calculated in the DFT code at 0 K, at r²SCAN's structures, which began from a learned potential's search. The other methods are single points. In metals, solutes' activation energies by vacancies were on average 6% off the measured ones, and their differences 74%. That misses our mark for the differences."}], "members": [{"member": "V"}, {"member": "fcc Co"}, {"member": "Zr", "r²SCAN": 0.97, "PBEsol": 1.01, "RPBE": 0.81, "optB86b-vdW": 0.94}, {"member": "Pd"}, {"member": "Hf", "r²SCAN": 0.88, "PBEsol": 0.87, "RPBE": 0.74, "optB86b-vdW": 0.81}, {"member": "β-W", "r²SCAN": 3.68, "PBEsol": 3.5, "RPBE": 3.39, "optB86b-vdW": 3.39}, {"member": "Re", "r²SCAN": 2.26, "PBEsol": 2.32, "RPBE": 2.07, "optB86b-vdW": 2.15}, {"member": "Os", "r²SCAN": 3.25, "PBEsol": 3.29, "RPBE": 3.02, "optB86b-vdW": 3.11}]}, {"quantity": "the activation energy with equilibrium vacancies, in eV", "methods_and_checks": [{"for": ["V", "fcc Co", "Pd"], "about": "The other methods are single points. In metals, solutes' activation energies by vacancies were on average 6% off the measured ones, and their differences 74%. That misses our mark for the differences."}, {"for": ["Zr", "Hf", "β-W", "Re", "Os"], "about": "Calculated in the DFT code at 0 K, at r²SCAN's structures, which began from a learned potential's search. The other methods are single points. In metals, solutes' activation energies by vacancies were on average 6% off the measured ones, and their differences 74%. That misses our mark for the differences."}], "members": [{"member": "V"}, {"member": "fcc Co"}, {"member": "Zr", "r²SCAN": 3.05, "PBEsol": 3.0, "RPBE": 2.7, "optB86b-vdW": 2.94}, {"member": "Pd"}, {"member": "Hf", "r²SCAN": 3.24, "PBEsol": 3.13, "RPBE": 2.84, "optB86b-vdW": 3.04}, {"member": "β-W", "r²SCAN": 6.99, "PBEsol": 6.88, "RPBE": 6.45, "optB86b-vdW": 6.62}, {"member": "Re", "r²SCAN": 5.41, "PBEsol": 5.7, "RPBE": 5.08, "optB86b-vdW": 5.37}, {"member": "Os", "r²SCAN": 6.09, "PBEsol": 6.36, "RPBE": 5.69, "optB86b-vdW": 6.02}]}, {"quantity": "the binding energy of the lowest pair of the guest and a vacancy, positive where they attract, in eV", "methods_and_checks": [{"for": ["V", "fcc Co", "Pd"], "about": "The other methods are single points. In metals, solutes' activation energies by vacancies were on average 6% off the measured ones, and their differences 74%. That misses our mark for the differences."}, {"for": ["Zr", "Hf", "β-W", "Re", "Os"], "about": "Calculated in the DFT code at 0 K, at r²SCAN's structures, which began from a learned potential's search. The other methods are single points. In metals, solutes' activation energies by vacancies were on average 6% off the measured ones, and their differences 74%. That misses our mark for the differences."}], "members": [{"member": "V"}, {"member": "fcc Co"}, {"member": "Zr", "r²SCAN": 0.21, "PBEsol": 0.18, "RPBE": 0.16, "optB86b-vdW": 0.17}, {"member": "Pd"}, {"member": "Hf", "r²SCAN": 0.16, "PBEsol": 0.09, "RPBE": 0.15, "optB86b-vdW": 0.09}, {"member": "β-W", "r²SCAN": 0.45, "PBEsol": 0.38, "RPBE": 0.41, "optB86b-vdW": 0.38}, {"member": "Re", "r²SCAN": 0.1, "PBEsol": 0.12, "RPBE": 0.12, "optB86b-vdW": 0.12}, {"member": "Os", "r²SCAN": 0.43, "PBEsol": 0.41, "RPBE": 0.4, "optB86b-vdW": 0.39}]}]}